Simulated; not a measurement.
{"formula": "LaPdPtAl", "space_group": "P-6m2", "property": "relaxed structure and formation energy", "method": {"name": "r²SCAN", "program": "our DFT code", "known_error": "On alloys and other crystals with few anions or none in our tests, it missed measured formation enthalpies by 0.05 eV per atom and volumes by 1.5% on average. Its competing phases and elements may have used any of our builds. Put on one zero, their energies agreed within 0.13 meV per atom in nine of ten, but about one magnetic run in fifty ended in another state."}, "notes": ["A learned potential took the relaxation's first steps, and DFT finished it. No distortion of lower symmetry was looked for, except any that an order of spins or orbitals brings, so the crystal may be unstable against one.", "The values with spin–orbit coupling rest on a further run, with no atom moved. All the others leave it out. In our tests on six compounds, our DFT code and VASP differed by 0.01 eV per atom on average in the coupling's effect on the formation energy.", "The hull is built from a list of measured and predicted phases of these elements, in the same method. Most of those were relaxed by a learned potential and then loosely by DFT, which in a few left the potential's cell as it was.", "In our tests the cohesive energies of 22 transition metals missed by 0.4 eV per atom on average, and a compound carries its elements' errors in proportion.", "The states at the Fermi level are averaged over about 0.1 eV.", "A label such as La1 counts that element's sites, in the structure's order.", "The formation energy is relative to double hcp La, fcc Pd (ferromagnetic in r²SCAN, unlike the real metal; the moments lower that metal by about 10 meV per Pd atom), fcc Pt and fcc Al.", "Our list of phases has no other structure of this formula, so none was compared."], "structure": {"cell": {"a": 4.379, "c": 10.003}, "sites": [["La", "1a", 0, 0, 0], ["La", "1d", "1/3", "2/3", 0.5], ["Pd", "2g", 0, 0, 0.3222], ["Pt", "2h", "1/3", "2/3", 0.1915], ["Al", "2i", "2/3", "1/3", 0.2443]], "relaxed_in": "r²SCAN", "before_relaxation": {"source": "a calculated one from the Open Quantum Materials Database", "space_group": "P-6m2", "cell": {"a": 4.408, "c": 9.9}, "sites": [["La", "1a", 0, 0, 0], ["La", "1d", "1/3", "2/3", 0.5], ["Pd", "2g", 0, 0, 0.3256], ["Pt", "2h", "1/3", "2/3", 0.1882], ["Al", "2i", "2/3", "1/3", 0.2442]]}}, "values": {"formation_energy_eV_per_atom": -1.07, "energy_above_hull_meV_per_atom": 30, "cohesive_energy_eV_per_atom": 5.4, "band_gap_eV": 0.0, "states_at_fermi_level_per_eV_per_atom": 0.47, "unenhanced_sommerfeld_coefficient_mJ_per_K2_per_mol_of_atoms": 1.11, "density_g_per_cm3": 9.35, "volume_Å3_per_atom": 20.76, "magnetic_order": "none", "formation_energy_with_spin_orbit_eV_per_atom": -1.055, "band_gap_with_spin_orbit_eV": 0.0, "states_at_fermi_level_with_spin_orbit_per_eV_per_atom": 0.48, "dimensions_of_bonding": 3, "is_polar": false, "nearest_neighbours_Å": {"Pt–Al": 2.58, "Pd–Al": 2.65, "La–Pt": 3.09}, "neighbours": {"La1": "6 Pt at 3.17 Å, 2 Pd at 3.22 Å and 6 Al at 3.52 Å", "La2": "2 Pt at 3.09 Å, 6 Pd at 3.09 Å and 6 Al at 3.60 Å", "Pd": "3 Al at 2.65 Å, 3 Pt at 2.85 Å and 4 La (3 at 3.09 and 1 at 3.22 Å)", "Pt": "3 Al at 2.58 Å, 3 Pd at 2.85 Å and 4 La (1 at 3.09 and 3 at 3.17 Å)", "Al": "3 Pt at 2.58 Å, 3 Pd at 2.65 Å and 6 La (3 at 3.52 and 3 at 3.60 Å) [distorted icosahedron]"}, "shortest_distances_of_other_pairs_Å": {"Pd–Pd": 3.56, "Pt–Pt": 3.83}, "lowest_mixture_of_other_formulas": [{"formula": "LaPt", "space_group": "Cmcm", "share_of_atoms": 0.5, "formation_energy_eV_per_atom": -1.273, "structure_is_from": "the Materials Project"}, {"formula": "PdAl", "space_group": "P2_13", "share_of_atoms": 0.5, "formation_energy_eV_per_atom": -0.926, "structure_is_from": "the Materials Project"}], "energy_above_that_mixture_meV_per_atom": 30}, "notes_on_the_results": {"notes": ["No lower state came from starting with parallel or opposed spins."]}, "run_times": {"relaxation_and_ground_state": ["The learned potential PET-MAD, first guess at the structure, which DFT may not use (8 atoms): 9 s on 4 vCPUs (AMD EPYC).", "Our DFT code, r²SCAN single point, 7 runs (8 atoms): from 12 s (256 k-points, light settings) to 17 s (256 k-points, spin-polarised, light settings) on 4 vCPUs (AMD EPYC), summing to 1.8 min.", "Our DFT code, r²SCAN single point, 3 runs (16 atoms, 128 k-points, spin-polarised, light settings): 14 to 20 s each on 16 vCPUs (AMD EPYC), summing to 53 s.", "Our DFT code, r²SCAN relaxation (8 atoms, 324 k-points, 5 steps): 27 s on 4 vCPUs (AMD EPYC).", "Our DFT code, r²SCAN relaxation (8 atoms, 605 k-points, 4 steps): 10 s on 16 vCPUs (AMD EPYC).", "Our DFT code, r²SCAN single point with band energies (8 atoms, 324 k-points, bands at 128 k-points): 23 s on 4 vCPUs (AMD EPYC).", "Our DFT code, r²SCAN single point with density of states (8 atoms, 147 k-points, 1,176-point k-mesh for the density of states): 19 s on 4 vCPUs (AMD EPYC).", "Our DFT code, r²SCAN+SOC single point with density of states (8 atoms, 147 k-points, 1,176-point k-mesh for the density of states): 17 s on 16 vCPUs (AMD EPYC).", "Together these used 34 vCPU-minutes."]}}